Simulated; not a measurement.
{"formula": "PrMn4Al8", "space_group": "I4/mmm", "property": "electric field gradients and quadrupole couplings", "method": {"name": "r²SCAN", "program": "our DFT code", "known_error": "In our tests on 74 crystals, none a known magnet or with a U, 83 quadrupole couplings lay typically 10% from the measured ones, but small ones can be far off, and in four salts with nearly degenerate d orbitals Fe's Mössbauer splittings were mostly 1.6 to 3 times too large."}, "notes": ["The gradients are for atoms at rest. Vzz is the tensor's principal value of largest size. A coupling is the size of eQVzz/h, for the isotope's tabulated quadrupole moment Q (Stone, IAEA, INDC(NDS)-0833, 2021). A site's number counts its element's sites in the structure's order.", "The gradients are those of the magnetic state, whose order, uneven filling of the orbitals or slight distortion can give a site a gradient or an asymmetry that the structure's symmetry forbids. Where it makes a site's atoms differ, the largest is given. An NQR line leaves out the hyperfine field of that order, which would split it.", "In our tests on five metals of lanthanides with 4f in the core, each relaxed in both codes, our DFT code's and VASP's gradients at atoms other than the lanthanide and Pt differed by up to a quarter, and small ones and their asymmetries by more.", "Any hyperfine field from the 4f moments of Pr is left out.", "The remaining notes are on the crystal's structure and ground state.", "Pr is calculated as trivalent, with its 4f electrons held in the core, so their moment and levels are left out. Its PAW file is pslibrary's, regenerated with an added f projector that was set by agreement with VASP.", "A non-collinear magnetic order, of which none was calculated, may be lower.", "r²SCAN can give a metal moments that are too large, or that the real one lacks, and can choose the wrong order."], "caution": "Some of these results are doubtful; see the notes after them.", "structure": {"cell": {"a": 8.999, "c": 5.128}, "sites": [["Pr", "2a", 0, 0, 0], ["Mn", "8f", 0.25, 0.25, 0.25], ["Al", "8i", 0.345, 0, 0], ["Al", "8j", 0.2753, 0.5, 0]], "relaxed_in": "r²SCAN", "starting_structure": "a calculated one from the Materials Project"}, "values": {"sites": {"Pr": {"Vzz_1e21_V_per_m2": null}, "Mn": {"Vzz_1e21_V_per_m2": -3.17, "asymmetry": 0.56, "isotope": "55Mn", "quadrupole_coupling_size_MHz": 25.3, "highest_NQR_line_MHz": 7.19}, "Al1": {"Vzz_1e21_V_per_m2": -2.0, "asymmetry": 0.45, "Vzz_axis": "at right angles to c", "isotope": "27Al", "quadrupole_coupling_size_MHz": 7.1, "highest_NQR_line_MHz": 2.05}, "Al2": {"Vzz_1e21_V_per_m2": 2.99, "asymmetry": 0.7, "Vzz_axis": "at right angles to c", "isotope": "27Al", "quadrupole_coupling_size_MHz": 10.6, "highest_NQR_line_MHz": 2.95}}}, "ground_state": {"method": "r²SCAN", "program": "our DFT code", "energy_above_hull_meV_per_atom": 14, "magnetic_order_without_4f_moments": "antiferromagnetic"}, "notes_on_the_results": {"notes": ["In 10²¹ V/m², Vzz comes out as +3.67 (asymmetry 0.00) at Pr. That isn't given as a value, since the 4f electrons are frozen as a round shell, which leaves out their own gradient.", "By Löwdin's projections, Al1's p orbital along the axis of Vzz holds 0.87 electrons, and the two across it 0.71 each on average; Al2's p orbital along the axis of Vzz holds 0.67 electrons, and the two across it 0.86 each on average. These counts move charge from anions to cations, so they compare only between sites with like neighbours, and to about 0.03 electron. In our tests an imbalance of under 0.2 electron followed the gradient poorly.", "At Mn, a coarser mesh of k-points may change the gradient by up to a quarter, or by 0.04 × 10²¹ V/m² where it is small.", "The remaining notes are on the crystal's structure and ground state.", "Against the structure on which the magnetic orders were first compared, the lowest one's relaxation strains the crystal by up to 2.0% and shifts atoms by up to 0.04 Å."]}, "run_times": {"this_property": ["Our DFT code, r²SCAN single point with electric field gradients, 2 runs (26 atoms, spin-polarised): 17 s (128 k-points) and 21 s (250 k-points) on 16 vCPUs (AMD EPYC).", "Our DFT code, r²SCAN single point (26 atoms, 324 k-points, spin-polarised): 38 s on 16 vCPUs (AMD EPYC).", "Together these used 20 vCPU-minutes."]}}